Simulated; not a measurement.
{"formula": "C26H16N8O4", "space_group": "P-1", "property": "effective masses", "method": {"name": "r²SCAN+rVV10 without spin–orbit coupling or phonons, as the bare bands' conductivity masses, averaged over each edge's carriers at 300 K", "program": "The DFT code and BoltzTraP2 26.3.1"}, "notes": ["A carrier's mass is the harmonic mean over directions.", "The distance to the next band is the least at one k-point, among the states within 0.1 eV of the edge.", "Values are capped at 50 mₑ. A heavier mass is only rough, and the interpolation's noise can make it far too light.", "Coordinates of k are in the reciprocal axes of the conventional cell."], "caution": "Some of these results are doubtful; see the notes after them.", "structure": {"cell": {"a": 4.58, "b": 8.926, "c": 12.251, "alpha": 91.7, "beta": 98.7, "gamma": 89.97}, "sites": [["C", "2i", 0.0098, 0.2001, 0.2081], ["C", "2i", 0.0407, 0.2786, 0.9258], ["C", "2i", 0.0254, 0.7013, 0.2623], ["C", "2i", 0.1176, 0.2744, 0.1231], ["C", "2i", 0.1256, 0.2355, 0.3164], ["C", "2i", 0.1266, 0.7751, 0.1773], ["C", "2i", 0.1477, 0.7257, 0.3718], ["C", "2i", 0.2096, 0.3994, 0.7851], ["C", "2i", 0.3454, 0.343, 0.3368], ["C", "2i", 0.3544, 0.8791, 0.1968], ["C", "2i", 0.3746, 0.833, 0.3933], ["C", "2i", 0.442, 0.4126, 0.2474], ["C", "2i", 0.4753, 0.9079, 0.3078], ["H", "2i", 0.0443, 0.1825, 0.3844], ["H", "2i", 0.1046, 0.419, 0.5843], ["H", "2i", 0.1636, 0.8821, 0.8149], ["H", "2i", 0.3324, 0.9101, 0.0446], ["H", "2i", 0.4043, 0.4284, 0.9542], ["H", "2i", 0.3479, 0.0105, 0.6731], ["H", "2i", 0.4459, 0.3769, 0.4194], ["H", "2i", 0.4754, 0.8564, 0.478], ["O", "2i", 0.0522, 0.6494, 0.4529], ["O", "2i", 0.4543, 0.9481, 0.1133], ["N", "2i", 0.0175, 0.7695, 0.9814], ["N", "2i", 0.243, 0.3821, 0.8989], ["N", "2i", 0.3376, 0.4824, 0.7219], ["N", "2i", 0.331, 0.3803, 0.141]], "relaxed_in": "r²SCAN+rVV10", "starting_structure": "a measured one from the Crystallography Open Database"}, "values": {"electron_mass_mₑ": 4.6, "electron_masses_by_direction_mₑ": {"at 3° from [110]": 2.2, "at 24° from a": 5.4, "normal to the ab plane": "over 50"}, "electron_density_of_states_mass_mₑ": 4.3, "effective_density_of_conduction_states_at_300_K_per_cm3": 2.2e+20, "conduction_bottom_at": "zone-boundary point k = (0, 0.5, −0.5)", "distance_to_the_next_conduction_band_eV": 0.28, "hole_mass_mₑ": 4.0, "hole_masses_by_direction_mₑ": {"at 22° from a": 1.7, "at 13° from [1−10]": 8.1, "at 13° from the normal to the ab plane": 22}, "hole_density_of_states_mass_mₑ": 5.7, "effective_density_of_valence_states_at_300_K_per_cm3": 3.4e+20, "valence_top_at": "near k = (0.47, 0.41, −0.23)", "distance_to_the_next_valence_band_eV": 0.0}, "ground_state": {"method": "r²SCAN+rVV10", "program": "dft", "energy_above_hull_meV_per_atom": 222, "magnetic_order": "none"}, "notes_on_the_results": {"notes": ["Electrons, whose edge lies at the zone-boundary point k = (0, 0.5, −0.5): 2.18 mₑ at 3° from [110], 5.36 at 24° from a and 70 normal to the ab plane, with a harmonic mean of 4.55. Their density-of-states mass, with all bands and valleys, is 4.30 mₑ. At the edge's own wavevector, the next band lies 0.65 eV higher. Among the states within 0.1 eV of the edge, that vertical distance falls to about 0.28 eV.", "HSE06 puts the valence top at zone-boundary point k = (0.5, −0.5, 0), so the holes' masses may differ from these.", "The remaining notes are on the crystal's structure and ground state.", "Its volume ends 5% smaller than in the measured structure from which it began. The calculation leaves out thermal and zero-point expansion.", "In our tests on crystals of molecules, so narrow a gap in r²SCAN+rVV10 was typically 25 to 40% narrower than HSE06's, which may itself be too narrow."], "on_the_method": {"known_error": "We have no test on crystals of molecules or on bands as narrow as its electrons' and holes', whose masses depend strongly on the functional, and whose real carriers often hop as small polarons."}}, "run_times": {"this_property": ["r²SCAN+rVV10 single point with band energies, 7 runs (54 atoms, 20 k-points): from 7 s (bands at 1 k-point) to 46 s (bands at 320 k-points) on 16 vCPUs (AMD EPYC), summing to 3.3 min.", "BoltzTraP2, band interpolation and Boltzmann transport (54 atoms, 5 bands, 603 irreducible k-points): 25 s on 4 vCPUs (AMD EPYC).", "Together these used 55 vCPU-minutes."]}}